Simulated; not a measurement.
{"fragment": "HCN", "formula": "CHN", "face": "tetragonal WSi₂(112)", "about": "Part of a network of reactions for the thermal atomic layer deposition of WSi2 on itself. The slab was cut from the crystal at rev-vdW-DF2's lattice (a = 3.226, c = 7.858 Å), and is 8.4 Å thick, with its lowest 57% of atoms held and Si outermost. In rev-vdW-DF2 it had the lowest surface energy of 19 endings of 9 low-index faces that aren't polar, each in its smallest cell, at chemical potentials midway between those of the film's equilibria with its two neighbouring solids. In rev-vdW-DF2's tests of this slab with Cl, CO and an adatom, a finer k-mesh than the energies' moved an energy of adsorption by up to 0.005 eV (0.3%), a wider cell (where the site was the same) by 0.04 eV (2.4%), and more held layers by 0.09 eV (5.5%), where the percentages are of those energies' mean size. Its outer atoms shift off their symmetric places, in patterns that lie within 0.02 eV a cell of one another. The film is taken to be this form of the crystal, though it may grow in another, or be amorphous.", "method": "Plane-wave PAW DFT. rev-vdW-DF2 made the structures and vibrations, from starts that learned potentials proposed, and r²SCAN+rVV10, optB88-vdW and RPBE are single points on those structures. optB88-vdW is close kin to rev-vdW-DF2, so their agreement shows little, and RPBE has no dispersion, so it binds large fragments too weakly. A star marks what is adsorbed. Each fragment is alone in its cell on a clean face, where a film that grows is crowded and rough. Energies are electronic, with no zero-point energy unless they say so. The slab is W24Si60, with its lowest 48 atoms held, in a cell of 1.24 nm² by 22.5 Å, with a dipole correction. Its k-mesh is 2×2 shifted for structures and 3×3 for energies, which are extrapolated from a Gaussian smearing of 0.2 eV. Each energy had a search for lower electronic states. rev-vdW-DF2's also tested for a magnet, and the other methods have spin only where it found one. Free molecules and solids were relaxed in rev-vdW-DF2 too, in cells and meshes of their own, and each method has one cutoff for them and the slab. Atoms count as bonded within 1.22 times the sum of their covalent radii plus 0.1 Å, and hollows of different stacking aren't told apart. Wavenumbers are with the slab held still, so by the reduced mass the stretch of a bond to one of its atoms is too low, by up to about half where that atom is much the lighter.", "search": "The learned potential PET-MAD relaxed 40 starts, which were made by docking it at random sites. It then tried 16 changes to the lowest. Another learned potential relaxed 96 more starts. DFT relaxed 5 of the proposed structures.", "known_errors": ["Against 9 binding energies of H, O and small molecules on Ru, Rh and Ir, derived from measurements, the mean absolute error was 0.33 eV (29% of the mean size) in rev-vdW-DF2, 0.49 (43%) in r²SCAN+rVV10, 0.33 (29%) in optB88-vdW and 0.29 (25%) in RPBE. In rev-vdW-DF2, all of them were too strong. RPBE's error is mostly that of NH₃ and two alkanes, which it binds too weakly or not at all. In rev-vdW-DF2, 7 differences between them of over 0.2 eV (0.61 on average) were 25% off, and 100% had the right sign. So rev-vdW-DF2 missed our pass mark (0.2 eV and 25%, with differences under 50% off and 85% right in sign). Trends between faces are barely tested. No measured case had a halogen, a precursor or a large ligand, or was on Mo or a compound.", "A random 75 early fragments were searched again, about three times as hard and from another seed. In rev-vdW-DF2 that found a state over 0.1 eV lower (3% of a mean formation energy) in 6 of them, by at most 0.8 eV. The larger ones among them had had about 50 to 65 starts on PET-MAD, where later ones have 112."], "adsorption_energy_eV": {"reaction": "HCN(g) → HCN*", "rev-vdW-DF2": -1.6, "r²SCAN+rVV10": -1.77, "optB88-vdW": -1.53, "RPBE": -0.82, "range": "0.95 eV, 66% of their mean size (0.24 eV without RPBE)", "signs": "agree"}, "formation_energy_eV": {"reaction": "CH4(g) + NH3(g) → HCN* + 3 H2(g)", "rev-vdW-DF2": 1.62, "r²SCAN+rVV10": 1.81, "optB88-vdW": 1.57, "RPBE": 2.38, "range": "0.81 eV, 44% of their mean size (0.24 eV without RPBE)", "signs": "agree"}, "desorption": {"about": "Whole, by detailed balance with an ideal gas, assuming that every collision sticks with no barrier, on 15 sites a nm². It may react sooner. The adsorbate's atoms vibrate harmonically on a rigid slab, with imaginary modes and those under 50 cm⁻¹ raised to that, which understates the entropy of what is loosely bound.", "°C": [200, 300, 400], "rev-vdW-DF2_zero_point_change_on_adsorbing_eV": 0.09, "free_energy_of_adsorption_at_10_Pa_eV": {"rev-vdW-DF2": [-0.29, -0.03, 0.24], "r²SCAN+rVV10": [-0.47, -0.2, 0.06], "optB88-vdW": [-0.23, 0.04, 0.31], "RPBE": [0.48, 0.75, 1.02]}, "log10_rate_constant_per_s": {"rev-vdW-DF2": [1.1, 3.9, 5.9], "r²SCAN+rVV10": [-0.8, 2.4, 4.6], "optB88-vdW": [1.8, 4.5, 6.4], "RPBE": [9.3, 10.8, 11.7], "range": [10.1, 8.4, 7.1], "range_without_RPBE": [2.6, 2.1, 1.8]}}, "in_rev-vdW-DF2": {"bonded": "C to 1 Si and 1 W; N to 2 Si and 1 W", "bonds_to_the_slab_Å": {"C1–Si(s)": [1.89], "C1–W(s)": [2.24], "N3–Si(s)": [1.83, 1.98], "N3–W(s)": [2.21]}, "own_bonds_Å": {"C1–H2": 1.09, "C1–N3": 1.44}, "bader_charge_e": -2.13, "bader_charges_e": {"C1": -0.54, "H2": 0.06, "N3": -1.65}, "work_function_eV": {"clean": 4.63, "with_it": 4.46}, "d_band_centre_of_the_bonded_atoms_when_clean_eV": -0.31, "largest_move_of_a_slab_atom_Å": 0.86, "wavenumbers_cm-1": "324 394 454 522 622 757 985 1194 3027", "poses_and_their_eV_above_it_on_the_structures_mesh": [["C to 1 Si and 1 W; N to 2 Si and 1 W", 0.0], ["C to 1 Si; N to 2 Si", 0.19], ["C to 1 Si and 1 W; N to 1 Si and 1 W", 0.44], ["C to 1 Si and 1 W; N to 1 Si", 0.57]], "structure_Å": "C1 0.00 0.00 0.90; H2 0.65 -0.48 1.64; N3 0.41 1.33 0.52; W(s) 0.59 0.06 -1.27; Si(s) -1.40 -0.90 0.01; Si(s) -0.44 2.64 -0.42; Si(s) 2.34 1.54 0.10"}, "doubts": ["Some of these results are doubtful; see the notes after them."], "notes_on_the_results": {"doubts": ["It moves distant atoms of the slab by up to 0.54 Å, so its energy may include a change of the face itself."]}, "run_times": ["a search for a fragment's poses with the learned potential PET-MAD (87 atoms): 136 s on 16 vCPUs (AMD EPYC).", "relaxations with a learned potential, and not DFT (87 atoms): 13 s on one shared H100.", "rev-vdW-DF2 relaxation of a slab, 6 runs (84 to 87 atoms): 26 to 263 s each on 16 vCPUs (AMD EPYC, Intel Xeon).", "rev-vdW-DF2 single point on a slab, with a search for lower electronic states, 3 runs (84 to 87 atoms): 18 to 300 s each on 16 vCPUs (AMD EPYC).", "r²SCAN+rVV10 single point on a slab, with a search for lower electronic states, 2 runs (84 to 87 atoms): 68 to 99 s each on 16 vCPUs (AMD EPYC).", "optB88-vdW single point on a slab, with a search for lower electronic states, 2 runs (84 to 87 atoms): 23 to 109 s each on 16 vCPUs (AMD EPYC, Intel Xeon).", "RPBE single point on a slab, with a search for lower electronic states, 2 runs (84 to 87 atoms): 18 to 26 s each on 16 vCPUs (AMD EPYC).", "rev-vdW-DF2 force constants of an adsorbate by finite differences in the DFT code (87 atoms): 305 s on 16 vCPUs (Intel Xeon)."]}